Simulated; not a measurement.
{"formula": "LiReF6", "space_group": "R-3", "property": "band gap", "method": {"name": "HSE06, without phonons or spin–orbit coupling", "program": "dft", "known_error": "In our one test on a magnet of a 4d or 5d metal HSE06's gap was about 2 eV wider than the measured one, and in 44 magnetic insulators of 3d metals it missed by 0.7 eV on average."}, "notes": ["The least direct gap is taken within one spin.", "HSE06's band edges were sought on its k-mesh, at points where the ground state's bands lie at or near their edges, and where its own levels pointed to a narrower gap. So a place that symmetry doesn't fix is usually taken from those bands, and is only rough.", "Spin–orbit coupling, which is left out, may change this gap.", "Coordinates of k are in the reciprocal axes of the conventional cell.", "The remaining notes are on the crystal's structure and ground state.", "The magnetic orders were compared without spin–orbit coupling, which is strong on Re, and can change which is lowest.", "r²SCAN can choose the wrong magnetic order, or give one to a crystal that really has none."], "caution": "The crystal's structure or ground state is in some doubt; see the notes after the results.", "structure": {"cell": {"a": 5.045, "c": 13.748}, "sites": [["Li", "3a", 0, 0, 0], ["Re", "3b", 0, 0, 0.5], ["F", "18f", 0.0135, 0.3868, 0.2483]], "relaxed_in": "r²SCAN", "starting_structure": "a calculated one, made by putting other elements into a structure from the Materials Project or the Crystallography Open Database and relaxing it with the learned potential PET-OMat"}, "values": {"band_gap_eV": 1.9, "gap_type": "indirect", "valence_top_at": "near k = (0.26, 0.01, 1.38)", "conduction_bottom_at": "Γ", "least_direct_gap_eV": 2.0, "least_direct_gap_at": "zone-boundary point k = (0.5, 0, 0.5)", "band_gap_with_spin_orbit_eV": null}, "ground_state": {"method": "r²SCAN", "program": "dft", "energy_above_hull_meV_per_atom": 0, "band_gap_eV": 0.39, "band_gap_with_spin_orbit_eV": 0.2, "magnetic_order": "ferromagnetic", "kind_of_order_is_decided_in_this_method": false}, "notes_on_the_results": {"notes": ["Both edges belong to the majority spin.", "HSE06 with spin–orbit coupling isn't set up here for magnets. The change that the coupling makes in r²SCAN would leave a gap of 1.71 eV, but what it does to this partly filled shell there needn't hold in HSE06.", "The remaining notes are on the crystal's structure and ground state.", "The magnetic order is undecided, since the lowest states are too close to rank with confidence."]}, "run_times": {"this_property": ["HSE06 single point with band energies (8 atoms, 4×4×4 k-mesh, bands at 3 k-points, spin-polarised): 11 s on 16 vCPUs (AMD EPYC)."]}}